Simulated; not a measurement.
{"formula": "CaTaWO6", "space_group": "P4_2nm", "property": "band gap", "method": {"name": "HSE06, without phonons or spin–orbit coupling", "program": "dft", "known_error": "In our one test on a magnet of a 4d or 5d metal HSE06's gap was about 2 eV wider than the measured one, and in 44 magnetic insulators of 3d metals it missed by 0.7 eV on average."}, "notes": ["The least direct gap is taken within one spin.", "Spin–orbit coupling, which is left out, may change this gap.", "An atomic sphere holds only a third to three quarters of a 4d or 5d ion's spin.", "The remaining notes are on the crystal's structure and ground state.", "The gap in r²SCAN+U may be too narrow, but a U on Mo or W can also open a gap in a crystal that is really a metal.", "The magnetic orders were compared without spin–orbit coupling, which is strong on W, and can change which is lowest.", "r²SCAN+U can choose the wrong magnetic order, or give one to a crystal that really has none.", "A U can give moments to a compound with one d electron that really has none, as it does the metal SrVO₃, and VO₂, whose ions really pair."], "caution": "Some of these results are doubtful; see the notes after them.", "values": {"band_gap_eV": 1.45, "gap_type": "indirect", "valence_top_at": "A", "conduction_bottom_at": "Γ", "least_direct_gap_eV": 1.51, "least_direct_gap_at": "Γ", "band_gap_with_spin_orbit_eV": null, "sizes_of_the_largest_moments_within_atomic_spheres_μB": {"W": 0.42}}, "structure": {"cell": {"a": 4.826, "c": 9.645}, "sites": [["Ca", "2a", 0, 0, 0], ["Ta", "2a", 0, 0, 0.3391], ["W", "2a", 0, 0, 0.6684], ["O", "4c", 0.1754, 0.1754, 0.5031], ["O", "4c", 0.2176, 0.2176, 0.8145], ["O", "4c", 0.2226, 0.2226, 0.1936]], "relaxed_in": "r²SCAN+U (U = 3 eV on W)", "starting_structure": "a calculated one from the Alexandria database"}, "ground_state": {"method": "r²SCAN+U", "program": "dft", "energy_above_hull_meV_per_atom": 93, "band_gap_eV": 1.65, "band_gap_with_spin_orbit_eV": 1.65, "magnetic_order": "ferromagnetic"}, "notes_on_the_results": {"notes": ["Both edges belong to the majority spin.", "HSE06 can hold up moments and open a false gap in a compound of a 4d or 5d metal that is really a metal, as many ruthenates and molybdates are.", "HSE06 with spin–orbit coupling isn't set up here for magnets. The change that the coupling makes in r²SCAN+U would leave a gap of 1.45 eV, but what it does to this partly filled shell there needn't hold in HSE06.", "The remaining notes are on the crystal's structure and ground state.", "The lowest calculated mixture of competing phases rests on the fitted energy of W, with which that metal's compounds are usually off by 0.1 eV for each of its atoms, and seldom by over 0.3. Alloys and other metal-rich compounds of W are left out in r²SCAN+U, and one of them might lower the mixture."]}, "run_times": {"this_property": ["HSE06 single point with band energies, 2 runs (18 atoms, 75 k-points, bands at 9 k-points, spin-polarised): 65 to 89 s each on 16 vCPUs (AMD EPYC).", "PBEsol+U single point, 2 runs (18 atoms, 18 k-points, spin-polarised): 10 to 12 s each on 4 vCPUs (AMD EPYC).", "PBEsol+U search for the lowest filling of the orbitals (18 atoms, 18 k-points, spin-polarised, light settings): 62 s on 4 vCPUs (AMD EPYC).", "Together these used 47 vCPU-minutes."]}}